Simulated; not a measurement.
{"subject": "Diffusion of C along the Σ9 (221)[1-10] symmetric tilt boundary of W (bcc)", "series": ["Solutes and the host's own atoms diffusing along the Σ9 (221)[1-10] symmetric tilt boundary of W (bcc), in which the moving element changes", "Diffusion of C along grain boundaries of W (bcc), in which the boundary changes", "Diffusion of C along the Σ9 (221)[1-10] symmetric tilt boundary of metals, in which the host changes"], "method": "Plane-wave PAW r²SCAN, at a cutoff of 390 eV, with no spin–orbit coupling, zero-point energy, tunnelling or entropy. The periodic cell has 148 sites and one defect, 7.1 Å from its images. Its size is fixed, as are the atoms at its second boundary, 13.3 Å away. The perfect crystal's cell has 128 sites, and meshes that are about as dense. A learned potential proposed the defect's forms and the hops between them, some of several atoms at once, within about 4.5 Å of the boundary. An optimiser of ours then relaxed on r²SCAN's forces the forms that might be lowest, and the forms and saddles of the lowest routes, aiming at 0.03 eV/Å, on 4 k-points and with a Gaussian smearing of 0.25 eV. Those runs had no spin. For some lesser hop it found only a path that stays under the route's top, and no saddle. Hops in which atoms pass from site to site in a ring round the cell were left out. Each relaxed hop was traced from end to end, in steps that move no atom by more than about 1 Å, so a short one may have no points but its ends and its top. No frequencies were calculated. Each energy is a single point on 23 k-points, with a search for lower electronic states, extrapolated from a smearing of 0.15 eV. There the program solves a few k-points and interpolates to the rest, and the search's trials take a coarser mesh. The other methods are such single points on r²SCAN's deciding structures, on 23 k-points, scaled to their own volume of W: PBEsol (390 eV, lengths × 0.9952) and RPBE (390 eV, lengths × 1.0091). Lengths, charges and moments are r²SCAN's. A route is a chain of hops that carries C on without end, at least partly along the named direction, and its migration barrier is its highest point over that defect's lowest form. Each activation energy counts from the lowest state in its own cell, so where the boundary binds the mover it can have a higher one than the crystal and still carry more. An activation energy adds the cost of forming that defect from the lowest state of C in the same cell, with the host's atoms taken from or given to the perfect crystal. C was made to travel only as an interstitial.", "known_errors": "In random cases without a gap, a second search, twice as hard and on another potential, changed the easiest direction's value by 0.03 eV on average (2% of the mean value), and by over 0.1 eV in 4 of 32, and the other direction's by 0.02 eV on average (1% of the mean value), and by over 0.1 eV in 3 of 32. In tests, mostly of metals' grain boundaries, a new search in a cell of about twice the area changed the easiest direction's value by 0.15 eV on average (8% of the mean value), and by over 0.1 eV in 7 of 12, and the other direction's by 0.13 eV on average (6% of the mean value), and by over 0.1 eV in 3 of 11. One ordered boundary or interface at 0 K isn't a real one, which is more disordered and has many routes.", "lab_check": "This sort missed its lab check, of activation energies in metals. Differences between guests in one metal were off by 0.41 eV, or 148% of their measured size. Differences between metals' self-diffusion were off by 0.50 eV, or 54% of their measured size. Most guests' measurements are of the triple product, which includes segregation, and were compared with the route's top over the guest in the perfect crystal. The median of three of our higher-energy boundaries stood for a polycrystal. Each was taken in its easiest direction, though a real polycrystal needs the harder ones too.", "clean_boundary": {"method": "r²SCAN", "crystal": "bcc", "sigma": 9, "disorientation_deg": 38.94, "energy_J_m2": 2.921, "excess_volume_A": 0.24, "work_of_separation_J_m2": 4.91, "roomiest_hole_radius_A": 2.18, "roomiest_hole_radius_in_the_bulk_A": 1.77, "repeat_in_coincidence_cells": 3, "found_by": "A search of 2,034 trials on interatomic potentials, ranked by the learned PET-MAD, varied the grains' slide, the boundary's number of atoms and its repeat, at the crystal's composition. r²SCAN relaxed the lowest candidates, and this is the lowest of those that ended soundly, or the simplest that ties with it. Another form lies within 3% of its energy."}, "in_the_perfect_crystal": [{"defect": "C on a site", "searched": {"PET-MAD": {"starts": 5, "forms": 1}, "r²SCAN": {"forms": 1}}, "forms": [{"form": "A", "C": {"neighbours_A": {"W": [2.12, 2.14, 2.14, 2.14, 2.14]}, "next_atom_beyond_those_A": 3.44, "Voronoi_volume_A3": 13.2, "from_the_nearest_W_site_A": 1.32, "Bader_charge_e": -1.48}, "over_the_lowest_form_eV": {"r²SCAN": 0.0}}], "lowest_form_over_the_lowest_state_of_C_here_eV": {"r²SCAN": 1.44, "PBEsol": 1.27, "RPBE": 1.24}}, {"defect": "C as an interstitial", "searched": {"PET-MAD": {"starts": 18, "forms": 1, "paths": 8}, "r²SCAN": {"forms": 1, "paths": 1}}, "forms": [{"form": "A", "C": {"neighbours_A": {"W": [1.93, 1.93, 2.2, 2.2, 2.2, 2.2]}, "next_atom_beyond_those_A": 3.55, "Voronoi_volume_A3": 9.3, "Bader_charge_e": -1.72}, "over_the_lowest_form_eV": {"r²SCAN": 0.0}}], "lowest_form_over_the_lowest_state_of_C_here_eV": {"r²SCAN": 0.0, "PBEsol": 0.0, "RPBE": 0.0}, "main_hops": [{"hop": 1, "between_forms": ["A", "A"], "atoms_that_move_A": [["C", 1.58]], "C_at_the_top": {"neighbours_A": {"W": [1.98, 1.98, 1.98, 1.99]}, "next_atom_beyond_those_A": 2.84, "Voronoi_volume_A3": 10.2, "Bader_charge_e": -1.51}, "top_over_its_two_ends_eV": {"r²SCAN": [1.61, 1.61]}, "top_over_the_lowest_form_eV": {"r²SCAN": 1.61}}], "lowest_route_in_any_direction": {"hops_in_a_repeat": 2, "repeat_A": 3.17, "highest_hop": 1, "migration_barrier_eV": {"r²SCAN": 1.61, "PBEsol": 1.56, "RPBE": 1.48}}}], "at_the_boundary": [{"defect": "C on a site", "searched": {"PET-MAD": {"starts": 64, "forms": 49}, "r²SCAN": {"forms": 3}}, "forms": [{"form": "A", "C": {"height_A": 0.88, "neighbours_A": {"W": [2.09, 2.09, 2.13, 2.15, 2.21, 2.29]}, "next_atom_beyond_those_A": 3.49, "Voronoi_volume_A3": 10.5, "from_the_nearest_W_site_A": 1.35, "Bader_charge_e": -1.7}, "host_atoms_well_off_their_sites": 1, "over_the_lowest_form_eV": {"r²SCAN": 0.0}}, {"form": "B", "C": {"height_A": 0.89, "neighbours_A": {"W": [2.08, 2.08, 2.13, 2.18, 2.22, 2.27]}, "next_atom_beyond_those_A": 3.5, "Voronoi_volume_A3": 10.6, "from_the_nearest_W_site_A": 1.19, "Bader_charge_e": -1.69}, "host_atoms_well_off_their_sites": 1, "over_the_lowest_form_eV": {"r²SCAN": 0.0}}], "lowest_form_over_the_lowest_state_of_C_here_eV": {"r²SCAN": 0.63, "PBEsol": 0.63, "RPBE": 0.61}}, {"defect": "C as an interstitial", "searched": {"PET-MAD": {"starts": 224, "forms": 152, "paths": 1167}, "r²SCAN": {"forms": 49, "paths": 34, "further_tops_looked_at": 60}}, "forms": [{"form": "A", "C": {"height_A": 1.01, "neighbours_A": {"W": [2.06, 2.09, 2.1, 2.11, 2.22, 2.37]}, "next_atom_beyond_those_A": 3.37, "Voronoi_volume_A3": 10.5, "Bader_charge_e": -1.62}, "host_atoms_well_off_their_sites": 1, "over_the_lowest_form_eV": {"r²SCAN": 0.0}}, {"form": "B", "C": {"height_A": 0.99, "neighbours_A": {"W": [2.06, 2.09, 2.1, 2.1, 2.23, 2.43]}, "next_atom_beyond_those_A": 3.3, "Voronoi_volume_A3": 10.6, "Bader_charge_e": -1.61}, "host_atoms_well_off_their_sites": 1, "over_the_lowest_form_eV": {"r²SCAN": 0.17}}, {"form": "C", "C": {"height_A": 0.94, "neighbours_A": {"W": [2.08, 2.08, 2.09, 2.1, 2.18, 2.24]}, "next_atom_beyond_those_A": 3.47, "Voronoi_volume_A3": 10.0, "Bader_charge_e": -1.7}, "host_atoms_well_off_their_sites": 3, "over_the_lowest_form_eV": {"r²SCAN": 0.27}}, {"form": "D", "C": {"height_A": 0.38, "neighbours_A": {"W": [2.09, 2.14, 2.18, 2.21, 2.45, 2.48]}, "next_atom_beyond_those_A": 2.78, "Voronoi_volume_A3": 11.8, "Bader_charge_e": -1.52}, "over_the_lowest_form_eV": {"r²SCAN": 0.66}}, {"form": "E", "C": {"height_A": 0.97, "neighbours_A": {"W": [2.12, 2.14, 2.18, 2.2, 2.22, 2.37, 2.45]}, "next_atom_beyond_those_A": 3.5, "Voronoi_volume_A3": 10.4, "Bader_charge_e": -1.6}, "host_atoms_well_off_their_sites": 2, "over_the_lowest_form_eV": {"r²SCAN": 0.71}}, {"form": "F", "C": {"height_A": 0.39, "neighbours_A": {"W": [2.09, 2.14, 2.18, 2.21, 2.43, 2.48]}, "next_atom_beyond_those_A": 2.79, "Voronoi_volume_A3": 11.8, "Bader_charge_e": -1.53}, "host_atoms_well_off_their_sites": 5, "over_the_lowest_form_eV": {"r²SCAN": 0.73}}, {"form": "G", "C": {"height_A": 0.42, "neighbours_A": {"W": [2.12, 2.12, 2.16, 2.2, 2.41, 2.66, 2.68]}, "next_atom_beyond_those_A": 3.32, "Voronoi_volume_A3": 11.6, "Bader_charge_e": -1.53}, "host_atoms_well_off_their_sites": 4, "over_the_lowest_form_eV": {"r²SCAN": 0.74}}, {"form": "H", "C": {"height_A": 0.95, "neighbours_A": {"W": [2.14, 2.15, 2.17, 2.24, 2.24, 2.39, 2.42]}, "next_atom_beyond_those_A": 3.38, "Voronoi_volume_A3": 10.6, "Bader_charge_e": -1.58}, "over_the_lowest_form_eV": {"r²SCAN": 0.75}}, {"form": "I", "C": {"height_A": 0.47, "neighbours_A": {"W": [2.1, 2.14, 2.16, 2.16, 2.36]}, "next_atom_beyond_those_A": 2.64, "Voronoi_volume_A3": 11.8, "Bader_charge_e": -1.52}, "host_atoms_well_off_their_sites": 5, "over_the_lowest_form_eV": {"r²SCAN": 0.76}}, {"form": "J", "C": {"height_A": 0.5, "neighbours_A": {"W": [2.08, 2.14, 2.15, 2.18, 2.36, 2.6]}, "next_atom_beyond_those_A": 2.95, "Voronoi_volume_A3": 11.9, "Bader_charge_e": -1.51}, "host_atoms_well_off_their_sites": 3, "over_the_lowest_form_eV": {"r²SCAN": 0.78}}, {"form": "K", "C": {"height_A": 0.96, "neighbours_A": {"W": [2.14, 2.15, 2.18, 2.23, 2.24, 2.39, 2.43]}, "next_atom_beyond_those_A": 3.38, "Voronoi_volume_A3": 10.6, "Bader_charge_e": -1.58}, "host_atoms_well_off_their_sites": 4, "over_the_lowest_form_eV": {"r²SCAN": 0.82}}, {"form": "L", "C": {"height_A": 0.04, "neighbours_A": {"W": [2.04, 2.04, 2.28, 2.28, 2.32, 2.34]}, "next_atom_beyond_those_A": 3.0, "Voronoi_volume_A3": 11.4, "Bader_charge_e": -1.58}, "over_the_lowest_form_eV": {"r²SCAN": 1.07}}, {"form": "M", "C": {"height_A": 0.56, "neighbours_A": {"W": [1.99, 2.0, 2.09, 2.09, 2.34]}, "next_atom_beyond_those_A": 3.18, "Voronoi_volume_A3": 11.7, "Bader_charge_e": -1.55}, "host_atoms_well_off_their_sites": 1, "over_the_lowest_form_eV": {"r²SCAN": 2.04}}], "lowest_form_over_the_lowest_state_of_C_here_eV": {"r²SCAN": 0.0, "PBEsol": 0.0, "RPBE": 0.0}, "main_hops": [{"hop": 1, "between_forms": ["C", "H"], "atoms_that_move_A": [["C", 1.75], ["W", 0.96]], "C_at_the_top": {"height_A": 0.86, "neighbours_A": {"W": [2.07, 2.1, 2.15, 2.15, 2.32, 2.54]}, "next_atom_beyond_those_A": 2.67, "Voronoi_volume_A3": 10.5, "Bader_charge_e": -1.52}, "top_over_its_two_ends_eV": {"r²SCAN": [0.96, 0.48]}, "top_over_the_lowest_form_eV": {"r²SCAN": 1.23}}, {"hop": 2, "between_forms": ["I", "F"], "atoms_that_move_A": [["C", 1.85]], "C_at_the_top": {"height_A": 0.46, "neighbours_A": {"W": [2.02, 2.03, 2.19, 2.39, 2.58]}, "next_atom_beyond_those_A": 2.89, "Voronoi_volume_A3": 12.8, "Bader_charge_e": -1.41}, "top_over_its_two_ends_eV": {"r²SCAN": [0.63, 0.66]}, "top_over_the_lowest_form_eV": {"r²SCAN": 1.39}}, {"hop": 3, "between_forms": ["H", "D"], "atoms_that_move_A": [["C", 1.91], ["W", 0.92]], "C_at_the_top": {"height_A": 0.96, "neighbours_A": {"W": [2.01, 2.02, 2.04, 2.05]}, "next_atom_beyond_those_A": 2.71, "Voronoi_volume_A3": 11.9, "Bader_charge_e": -1.49}, "top_over_its_two_ends_eV": {"r²SCAN": [0.76, 0.84]}, "top_over_the_lowest_form_eV": {"r²SCAN": 1.51}}, {"hop": 4, "between_forms": ["J", "I"], "atoms_that_move_A": [["C", 2.41], ["W", 0.96], ["W", 0.84]], "C_at_the_top": {"height_A": 0.52, "neighbours_A": {"W": [2.03, 2.04, 2.18]}, "next_atom_beyond_those_A": 2.41, "Voronoi_volume_A3": 12.8, "Bader_charge_e": -1.41}, "top_over_its_two_ends_eV": {"r²SCAN": [0.73, 0.74]}, "top_over_the_lowest_form_eV": {"r²SCAN": 1.51}}, {"hop": 5, "between_forms": ["E", "G"], "atoms_that_move_A": [["C", 1.94]], "C_at_the_top": {"height_A": 0.98, "neighbours_A": {"W": [2.03, 2.03, 2.03, 2.05]}, "next_atom_beyond_those_A": 2.74, "Voronoi_volume_A3": 11.9, "Bader_charge_e": -1.49}, "top_over_its_two_ends_eV": {"r²SCAN": [0.84, 0.8]}, "top_over_the_lowest_form_eV": {"r²SCAN": 1.55}}, {"hop": 6, "between_forms": ["K", "F"], "atoms_that_move_A": [["C", 1.91], ["W", 0.92]], "C_at_the_top": {"height_A": 0.97, "neighbours_A": {"W": [2.01, 2.02, 2.04, 2.05]}, "next_atom_beyond_those_A": 2.7, "Voronoi_volume_A3": 11.9, "Bader_charge_e": -1.49}, "top_over_its_two_ends_eV": {"r²SCAN": [0.77, 0.85]}, "top_over_the_lowest_form_eV": {"r²SCAN": 1.59}}, {"hop": 7, "between_forms": ["M", "B"], "atoms_that_move_A": [["C", 1.7]], "C_at_the_top": {"height_A": 1.0, "neighbours_A": {"W": [2.0, 2.01, 2.17, 2.18]}, "next_atom_beyond_those_A": 2.77, "Voronoi_volume_A3": 11.9, "Bader_charge_e": -1.47}, "top_over_its_two_ends_eV": {"r²SCAN": [0.08, 1.95]}, "top_over_the_lowest_form_eV": {"r²SCAN": 2.12}}, {"hop": 8, "between_forms": ["L", "M"], "atoms_that_move_A": [["W", 1.48], ["C", 0.8]], "C_at_the_top": {"height_A": 0.17, "neighbours_A": {"W": [2.0, 2.09, 2.1, 2.12, 2.13]}, "next_atom_beyond_those_A": 2.72, "Voronoi_volume_A3": 11.1, "Bader_charge_e": -1.57}, "top_over_its_two_ends_eV": {"r²SCAN": [1.14, 0.17]}, "top_over_the_lowest_form_eV": {"r²SCAN": 2.21}}], "lowest_route_along_[1-10]": {"hops_in_a_repeat": 14, "repeat_A": {"[1-10]": 13.44, "[11-4]": 0.0}, "highest_hop": 6}, "lowest_route_along_[11-4]": {"hops_in_a_repeat": 8, "repeat_A": {"[1-10]": 2.24, "[11-4]": 6.72}, "highest_hop": 8, "migration_barrier_eV": {"r²SCAN": 2.21, "PBEsol": 2.21, "RPBE": 2.05}}}], "result": {"in the perfect crystal": {"carried_in_r²SCAN_by": "C as an interstitial", "activation_energy_eV": {"r²SCAN": 1.61, "PBEsol": 1.56, "RPBE": 1.48}}, "along [1-10]": {"carried_in_r²SCAN_by": "C as an interstitial"}, "along [11-4]": {"carried_in_r²SCAN_by": "C as an interstitial", "activation_energy_eV": {"r²SCAN": 2.21, "PBEsol": 2.21, "RPBE": 2.05}}, "segregation_energy_eV_negative_if_bound": {"r²SCAN": -3.07, "PBEsol": -3.08, "RPBE": -2.87}, "with_the_segregation_energy_counted": {"about": "That difference plus the segregation energy is the change in the activation energy of the flux of C, while it's dilute and in equilibrium with the perfect crystal. A strongly bound one soon fills its sites, and then gains less."}, "log10_rates": {"about": "The common logarithm of (kT/h) exp(−E/kT), per second, with that activation energy as E. The prefactor is assumed, and entropies and correlation are left out, so it may be off by a few powers of ten.", "at_100_C": {"perfect crystal": {"r²SCAN": -8.9, "PBEsol": -8.2, "RPBE": -7.1, "spread": 1.8}}, "at_400_C": {"perfect crystal": {"r²SCAN": 1.1, "PBEsol": 1.5, "RPBE": 2.1, "spread": 1.0}}}}, "structures": {"of": "C as an interstitial, at the boundary, relaxed in r²SCAN", "cell_A": [[11.2041, -6.7224, 0.0], [2.2408, 6.7224, 0.0], [0.0, 0.0, 26.5355]], "boundary_at_z_A": 13.27, "symbols": "W W W W W W W W W W W W W W W W W W W W W W W W W W W W W W W W W W W W W W W W W W W W W W W W W W W W W W W W W W W W W W W W W W W W W W W W W W W W W W W W W W W W W W W W W W W W W W W W W W W W W W W W W W W W W W W W W W W W W W W W W W W W W W W W W W W W W W W W W W W W W W W W W W W W C", "lowest_form_A": [[1.91, 5.36, 0.0], [10.33, -1.67, 0.23], [5.7, 3.0, 0.77], [1.04, 2.96, 0.8], [7.98, -3.82, 0.98], [3.44, 1.23, 1.16], [7.95, 1.4, 1.28], [10.16, -5.34, 1.3], [5.78, 0.05, 1.89], [1.16, 0.06, 1.93], [3.32, 0.08, 24.6], [12.12, 0.03, 24.6], [9.99, 1.42, 25.21], [5.56, 1.39, 25.25], [1.02, 1.23, 25.32], [9.93, -3.83, 25.56], [7.91, 3.0, 25.69], [3.28, 2.98, 25.76], [7.58, -1.69, 26.28], [4.79, -1.35, 26.51], [4.48, 5.33, 26.53], [10.19, 0.08, 2.02], [3.47, -1.5, 2.43], [7.99, -1.5, 2.43], [12.37, -1.5, 2.5], [3.44, 3.73, 2.72], [5.72, -2.99, 2.8], [10.17, -3.0, 2.93], [5.68, 2.25, 3.42], [1.22, 2.25, 3.46], [7.94, -4.49, 3.53], [3.46, 0.76, 3.94], [7.93, 0.77, 3.99], [10.18, -5.96, 4.03], [5.7, -0.76, 4.48], [3.45, 5.95, 4.5], [10.17, -0.76, 4.57], [5.69, 4.47, 5.0], [7.93, -2.24, 5.04], [12.41, -2.25, 5.05], [3.44, 2.98, 5.51], [7.93, 2.99, 5.52], [10.18, -3.74, 5.59], [5.68, 1.49, 6.05], [1.21, 1.5, 6.09], [10.17, 1.5, 6.12], [3.45, -0.01, 6.57], [7.93, -0.01, 6.61], [12.41, -0.0, 6.63], [5.69, -1.51, 7.1], [3.44, 5.22, 7.1], [10.17, -1.5, 7.17], [5.68, 3.73, 7.62], [7.93, -3.0, 7.7], [12.4, -3.0, 7.69], [7.92, 2.23, 8.16], [3.44, 2.23, 8.18], [10.17, -4.47, 8.23], [5.67, 0.74, 8.65], [1.21, 0.77, 8.69], [10.17, 0.76, 8.74], [3.45, -0.78, 9.2], [7.93, -0.78, 9.24], [12.39, -0.75, 9.26], [3.42, 4.49, 9.67], [5.69, -2.28, 9.69], [10.17, -2.26, 9.82], [5.66, 2.99, 10.31], [1.23, 3.0, 10.45], [7.91, -3.75, 10.49], [7.88, 1.48, 10.72], [3.46, 1.47, 10.84], [10.18, -5.22, 10.81], [5.63, -0.14, 11.19], [10.12, -0.06, 11.35], [1.26, -0.07, 11.23], [3.44, -0.76, 12.63], [7.87, -1.34, 11.99], [12.41, -1.27, 12.03], [3.6, 3.96, 12.2], [5.5, -2.88, 12.32], [10.18, -2.99, 12.48], [5.92, 1.55, 13.04], [8.66, 1.44, 13.23], [9.06, -5.33, 13.26], [11.7, -5.42, 13.25], [3.2, 2.02, 13.73], [7.76, -3.0, 14.03], [12.38, -2.96, 14.08], [5.49, 3.8, 14.36], [10.03, -1.2, 14.41], [5.54, -1.41, 14.6], [3.3, 5.28, 14.62], [7.69, -0.02, 15.15], [12.32, -0.05, 15.2], [3.27, -0.01, 15.26], [10.0, 1.51, 15.69], [5.5, 1.52, 15.76], [1.06, 1.51, 15.81], [10.01, -3.71, 16.03], [7.76, 3.0, 16.15], [3.28, 3.02, 16.29], [7.78, -2.23, 16.7], [12.22, -2.23, 16.75], [5.53, 4.52, 16.86], [10.0, -0.75, 17.22], [5.52, -0.74, 17.29], [3.27, 5.98, 17.32], [7.77, 0.77, 17.78], [9.99, -5.94, 17.8], [3.28, 0.77, 17.88], [7.77, -4.46, 18.3], [5.52, 2.25, 18.36], [1.03, 2.26, 18.36], [10.0, -2.98, 18.81], [5.53, -2.98, 18.83], [3.27, 3.75, 18.9], [7.77, -1.48, 19.34], [12.23, -1.49, 19.39], [3.28, -1.48, 19.43], [10.0, 0.01, 19.87], [5.53, 0.02, 19.92], [1.02, 0.01, 19.94], [7.76, 1.52, 20.42], [9.99, -5.21, 20.42], [3.27, 1.51, 20.47], [7.76, -3.72, 20.93], [1.02, 3.0, 21.0], [5.52, 3.01, 21.01], [5.52, -2.22, 21.47], [9.99, -2.24, 21.47], [3.26, 4.48, 21.52], [7.77, -0.73, 21.96], [12.22, -0.77, 22.02], [3.27, -0.75, 22.03], [9.99, 0.77, 22.5], [5.52, 0.8, 22.54], [1.02, 0.76, 22.57], [9.99, -4.5, 23.02], [7.76, 2.27, 23.04], [3.27, 2.27, 23.1], [7.76, -2.99, 23.58], [12.2, -3.0, 23.75], [5.53, 3.76, 23.77], [5.57, -1.47, 24.01], [9.93, -1.5, 24.09], [3.24, 5.22, 24.1], [7.77, 0.1, 24.54], [5.68, 3.78, 12.26]], "top_of_the_easiest_route_A": [[1.91, 5.36, 0.0], [10.33, -1.67, 0.23], [5.7, 3.0, 0.77], [1.04, 2.96, 0.8], [7.98, -3.82, 0.98], [3.44, 1.23, 1.16], [7.95, 1.4, 1.28], [10.16, -5.34, 1.3], [5.78, 0.05, 1.89], [1.16, 0.06, 1.93], [3.32, 0.08, 24.6], [12.12, 0.03, 24.6], [9.99, 1.42, 25.21], [5.56, 1.39, 25.25], [1.02, 1.23, 25.32], [9.93, -3.83, 25.56], [7.91, 3.0, 25.69], [3.28, 2.98, 25.76], [7.58, -1.69, 26.28], [4.79, -1.35, 26.51], [4.48, 5.33, 26.53], [10.2, 0.09, 2.01], [3.47, -1.49, 2.43], [7.99, -1.49, 2.42], [12.38, -1.5, 2.5], [3.45, 3.73, 2.73], [5.71, -2.98, 2.79], [10.18, -3.0, 2.92], [5.68, 2.26, 3.42], [1.23, 2.25, 3.46], [7.94, -4.48, 3.52], [3.46, 0.78, 3.95], [7.93, 0.78, 3.98], [10.19, -5.96, 4.02], [5.7, -0.74, 4.49], [3.46, 5.96, 4.52], [10.18, -0.74, 4.55], [5.69, 4.49, 5.01], [7.93, -2.22, 5.02], [12.43, -2.24, 5.05], [3.46, 3.0, 5.53], [7.93, 3.01, 5.52], [10.19, -3.72, 5.56], [5.69, 1.52, 6.07], [1.23, 1.5, 6.09], [10.17, 1.52, 6.09], [3.46, 0.02, 6.6], [7.92, 0.02, 6.6], [12.43, 0.0, 6.62], [5.68, -1.47, 7.12], [3.46, 5.23, 7.14], [10.18, -1.49, 7.14], [5.69, 3.75, 7.67], [7.93, -2.96, 7.64], [12.43, -2.99, 7.69], [7.92, 2.27, 8.17], [3.46, 2.26, 8.2], [10.18, -4.47, 8.17], [5.69, 0.8, 8.7], [1.22, 0.77, 8.71], [10.17, 0.76, 8.68], [3.45, -0.73, 9.26], [7.94, -0.72, 9.21], [12.42, -0.77, 9.24], [3.46, 4.48, 9.78], [5.68, -2.19, 9.71], [10.18, -2.23, 9.75], [5.7, 3.03, 10.43], [1.2, 2.98, 10.43], [7.92, -3.68, 10.22], [7.96, 1.53, 10.78], [3.47, 1.52, 10.8], [10.13, -5.21, 10.71], [5.79, 0.0, 11.31], [10.17, -0.03, 11.26], [1.15, -0.06, 11.32], [3.45, -1.23, 12.04], [7.94, -1.42, 11.92], [12.38, -1.42, 11.94], [3.43, 3.74, 12.46], [5.7, -2.82, 12.26], [10.08, -2.92, 12.39], [7.54, 1.72, 13.49], [10.19, 2.03, 12.76], [10.84, -5.4, 13.22], [13.46, -5.33, 13.26], [4.8, 1.36, 13.26], [7.72, -2.74, 14.28], [12.25, -3.03, 14.06], [5.66, 3.76, 14.06], [10.03, -1.42, 14.6], [5.51, -1.37, 14.56], [3.33, 5.45, 14.45], [7.73, -0.06, 15.28], [12.27, -0.14, 15.34], [3.32, -0.06, 15.2], [9.88, 1.5, 15.68], [5.54, 1.51, 15.79], [1.06, 1.46, 15.73], [9.99, -3.75, 16.08], [7.73, 3.03, 16.21], [3.29, 2.98, 16.05], [7.75, -2.23, 16.82], [12.26, -2.33, 16.76], [5.5, 4.48, 16.75], [10.01, -0.78, 17.28], [5.5, -0.75, 17.31], [3.29, 5.94, 17.28], [7.76, 0.76, 17.84], [9.99, -5.99, 17.83], [3.27, 0.76, 17.82], [7.76, -4.49, 18.32], [5.5, 2.25, 18.35], [1.03, 2.22, 18.33], [10.0, -3.02, 18.83], [5.5, -2.98, 18.86], [3.27, 3.72, 18.85], [7.76, -1.5, 19.39], [12.24, -1.52, 19.39], [3.26, -1.5, 19.39], [10.0, -0.01, 19.9], [5.5, 0.01, 19.92], [1.03, -0.01, 19.92], [7.75, 1.51, 20.43], [10.0, -5.24, 20.43], [3.26, 1.5, 20.44], [7.76, -3.74, 20.95], [1.03, 2.98, 20.99], [5.51, 3.0, 21.0], [5.51, -2.23, 21.47], [10.0, -2.25, 21.48], [3.26, 4.46, 21.5], [7.76, -0.74, 21.97], [12.22, -0.79, 22.02], [3.26, -0.76, 22.01], [9.99, 0.76, 22.51], [5.51, 0.79, 22.54], [1.03, 0.74, 22.56], [10.0, -4.51, 23.02], [7.75, 2.26, 23.04], [3.27, 2.26, 23.08], [7.76, -3.0, 23.59], [12.21, -3.02, 23.75], [5.52, 3.75, 23.76], [5.56, -1.48, 24.01], [9.94, -1.51, 24.09], [3.24, 5.21, 24.09], [7.77, 0.1, 24.54], [9.07, -5.49, 14.24]]}, "run_times": ["search for forms and paths on the learned potential PET-MAD, 23 runs (128 to 149 atoms): 2 to 1,993 s each on 8 vCPUs (AMD EPYC, Intel Xeon).", "search for forms and paths on the learned potential PET-MAD (149 atoms): 5,247 s on 16 vCPUs (AMD EPYC).", "force constants on the learned potential PET-MAD, from which DFT's optimiser starts, 23 runs (148 to 149 atoms): 38 to 365 s each on 8 vCPUs (AMD EPYC, Intel Xeon).", "r²SCAN relaxations of forms, paths and saddles in the DFT code, 27 runs (148 to 149 atoms): 12 to 243 s each on one H100.", "r²SCAN single point, with a search for lower electronic states, in the DFT code, 25 runs (129 to 149 atoms): 33 to 61 s each on one H100.", "PBEsol stresses of the perfect crystal, for its lattice, in the DFT code (1 atoms): 4 s on 16 vCPUs (AMD EPYC).", "PBEsol single point, with a search for lower electronic states, in the DFT code, 7 runs (148 to 149 atoms): 23 to 35 s each on one H100.", "RPBE stresses of the perfect crystal, for its lattice, in the DFT code (1 atoms): 5 s on 16 vCPUs (AMD EPYC).", "RPBE single point, with a search for lower electronic states, in the DFT code, 7 runs (148 to 149 atoms): 21 to 37 s each on one H100.", "r²SCAN relaxations of forms, paths and saddles in the DFT code, 3 runs (128 to 129 atoms): 178 to 253 s each on 8 vCPUs (AMD EPYC).", "r²SCAN single point, with a search for lower electronic states, in the DFT code, 2 runs (128 atoms): 259 to 277 s each on 16 vCPUs (AMD EPYC).", "PBEsol single point, with a search for lower electronic states, in the DFT code, 3 runs (128 to 129 atoms): 14 to 18 s each on one H200.", "RPBE single point, with a search for lower electronic states, in the DFT code, 3 runs (128 to 129 atoms): 14 to 17 s each on one H200.", "r²SCAN single point, with a search for lower electronic states, in the DFT code (129 atoms): 34 s on one H200.", "PBEsol single point, with a search for lower electronic states, in the DFT code (128 atoms): 101 s on 16 vCPUs (AMD EPYC).", "RPBE single point, with a search for lower electronic states, in the DFT code (128 atoms): 89 s on 16 vCPUs (AMD EPYC)."]}